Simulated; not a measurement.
{"formula": "WTeSe", "space_group": "P-6m2", "property": "orbital make-up of the electronic states", "method": {"name": "r²SCAN+rVV10, with Löwdin's projections of the states", "program": "our DFT code", "known_error": "In our tests on 61 crystals, our DFT code and VASP agreed within 0.05 eV on a centre and 1 point on a share nine times in ten, but another choice of orbitals often changes a share by 10 to 60% of itself, and typically moves a centre by 0.1 eV, or by 0.3 for an early metal's d and 0.7 for a metal's p."}, "notes": ["Our DFT code projects the states on free atoms' orbitals, made orthogonal by Löwdin's method, and our own script averages over energy, so counts and shares are approximate.", "A shell's centre is the mean energy of the middle 80% of its filled states, over all its element's atoms, and its marks are the means around their 10% and 90% points. Its count includes its share of the bonds, so a formally empty shell has one too.", "Energies are from the valence-band top, and states are counted down to −17 eV. A shell may have gaps between its marks, so its centre is a mean and needn't be a level. Weight in a distant band can pull a mark far out, and the centre too.", "The shares of the highest filled and the lowest empty state are means over any states that are degenerate with them. Those within 0.3 eV can differ, since a flatter band nearby can outweigh that state.", "The rest of the states lies in shells that aren't named, such as most elements' outer s, or in no orbital, as between the atoms. Most metals' empty p shells aren't projected on, so their neighbours' counts and shares take in part of that weight.", "These states are calculated without spin–orbit coupling, which would split Se 4p, Te 5p and W 5d, and could mix or swap the make-up of the band edges.", "The remaining notes are on the crystal's structure and ground state.", "The ground state's two gaps alone don't show whether spin–orbit coupling has inverted the bands.", "Without spin–orbit coupling, a narrow gap in r²SCAN+rVV10 of a compound of Sb, Te, Hg or Tl can be too wide as well as too narrow.", "With spin–orbit coupling a gap in r²SCAN+rVV10 is usually too narrow, unless the bands are inverted, so it needn't be nearer the real one than the gap without."], "values": {"filled_shells": {"W 5d": {"electrons_per_atom": 5.1, "centre_eV": -2.92, "lower_mark_eV": -7.4, "upper_mark_eV": -0.7}, "Te 5s": {"electrons_per_atom": 1.8, "centre_eV": -11.38, "lower_mark_eV": -13.0, "upper_mark_eV": -6.0}, "Te 5p": {"electrons_per_atom": 4.1, "centre_eV": -3.31, "lower_mark_eV": -6.0, "upper_mark_eV": -0.9}, "Se 4p": {"electrons_per_atom": 4.3, "centre_eV": -4.02, "lower_mark_eV": -6.3, "upper_mark_eV": -2.0}}, "shares_within_0.3_eV_of_the_valence_band_top_percent": {"W 5d": 63, "Te 5p": 28, "Se 4p": 2, "the rest": 7}, "shares_within_0.3_eV_of_the_conduction_band_bottom_percent": {"W 5d": 84, "Se 4p": 7, "the rest": 10}, "shares_of_the_highest_filled_state_percent": {"W 5d": 79, "Te 5p": 15, "Se 4p": 1, "the rest": 5}, "shares_of_the_lowest_empty_state_percent": {"W 5d": 84, "Se 4p": 5, "the rest": 11}}, "structure": {"cell": {"a": 3.412, "c": 13.705}, "sites": [["W", "1a", 0, 0, 0], ["W", "1d", "1/3", "2/3", 0.5], ["Te", "2g", 0, 0, 0.365], ["Se", "2h", "1/3", "2/3", 0.1188]], "relaxed_in": "r²SCAN+rVV10", "starting_structure": "a calculated one from the Alexandria database"}, "ground_state": {"method": "r²SCAN+rVV10", "program": "our DFT code", "energy_above_hull_meV_per_atom": 49, "magnetic_order": "none"}, "notes_on_the_results": {"notes": ["The remaining notes are on the crystal's structure and ground state.", "Another structure of this formula, one from Alexandria in space group C2/m, lies 34 meV per atom below the crystal."]}, "run_times": {"this_property": ["Our DFT code, r²SCAN+rVV10 single point with density of states (6 atoms, 300 k-points, 1,444-point k-mesh for the density of states): 13 s on 16 vCPUs (AMD EPYC)."]}}